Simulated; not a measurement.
{"formula": "SrLaZn3", "space_group": "Cmcm", "property": "Bader charges", "method": {"name": "r²SCAN, with Bader's analysis of the density", "program": "our DFT code", "known_error": "In our tests on over 100 crystals, our DFT code's and VASP's mean charges of an element differed by 0.01 e in the median, and by about 0.3 e at most, in perchlorates, where our DFT code's match a calculation with all the electrons."}, "notes": ["Sites are numbered by element in the order of the structure's list, and are given only where an element's atoms differ by 0.05 e or more.", "A Bader charge is not an oxidation state: in a salt it's usually smaller, and in an alloy it also counts how the atoms share the space.", "Our own script averages the atoms' charges, and gives any maximum of the density on a bond between two like atoms of a non-metal or metalloid to those atoms.", "Electrons between the atoms, as in an electride, count as an atom's unless the density has a maximum there."], "caution": "The crystal's structure or ground state is in some doubt; see the notes after the results.", "structure": {"cell": {"a": 4.15, "b": 27.448, "c": 4.551}, "sites": [["Sr", "4c", 0, 0.0709, 0.25], ["La", "4c", 0, 0.7938, 0.25], ["Zn", "4c", 0, 0.381, 0.25], ["Zn", "4c", 0, 0.4759, 0.25], ["Zn", "4c", 0, 0.6696, 0.25]], "relaxed_in": "r²SCAN", "starting_structure": "a calculated one from the Alexandria database"}, "values": {"mean_charges_e": {"Sr": 1.35, "La": 1.08, "Zn": -0.81}, "charges_of_unlike_sites_e": {"Zn1": -0.72, "Zn2": -0.68, "Zn3": -1.03}, "mean_basin_volumes_Å3": {"Sr": 20.4, "La": 28.8, "Zn": 26.8}}, "ground_state": {"method": "r²SCAN", "program": "our DFT code", "energy_above_hull_meV_per_atom": 61, "magnetic_order": "ferromagnetic", "kind_of_order_is_decided_in_this_method": false}, "notes_on_the_results": {"notes": ["The remaining notes are on the crystal's structure and ground state.", "The magnetic order is undecided, since a rougher run with opposed spins, which are slight within the atomic spheres, ended near or below parallel spins and wasn't followed up. DFT often gives a metal weak moments that the real one lacks, so this one's may not be real."]}, "run_times": {"this_property": ["Our DFT code, r²SCAN single point with Bader charges, 2 runs (10 atoms, 495 k-points, spin-polarised): 73 to 77 s each on 16 vCPUs (AMD EPYC)."]}}